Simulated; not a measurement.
{"formula": "Dy3Ni13B2", "space_group": "P6/mmm", "property": "Raman spectrum", "method": {"name": "harmonic modes at Γ, from force constants by displacements in r²SCAN", "program": "Our DFT code, with our own scripts for the modes and their symmetries", "known_error": "In our tests on 8 metals, half of 23 measured Raman lines were met within 2.1%, but three were 13 to 15% off."}, "notes": ["Only a few kinds of bond are examined in naming a mode's motion, so it may also stretch others.", "The lines' areas aren't calculated.", "Scattering by magnons is left out.", "The k-points can move a metal's low modes far: in our tests a denser mesh raised one by half in one metal, and made a large imaginary one real in another.", "Our tests of these vibrations against measurement had no crystal with a partly filled 4f shell in the core.", "The remaining notes are on the crystal's structure and ground state.", "Dy is calculated as trivalent, with its 4f electrons held in the core, so their moment and levels are left out. Its PAW file is pslibrary's, regenerated with an added f projector that was set by agreement with VASP."], "caution": "Some of these results are doubtful; see the notes after them.", "structure": {"cell": {"a": 4.895, "c": 10.793}, "sites": [["Dy", "1a", 0, 0, 0], ["Dy", "2e", 0, 0, 0.3274], ["Ni", "3g", 0.5, 0, 0.5], ["Ni", "4h", "1/3", "2/3", 0.3198], ["Ni", "6i", 0.5, 0, 0.134], ["B", "2c", "1/3", "2/3", 0]], "relaxed_in": "r²SCAN", "starting_structure": "a calculated one from the Materials Project"}, "values": {"lines_allowed_by_symmetry": 10, "strongest_line_cm-1": null, "strongest_line_percent_of_area": null, "strongest_line_efficiency_1e-9_per_cm_per_sr": null, "total_efficiency_1e-9_per_cm_per_sr": null, "lines": [{"frequency_cm-1": 78, "symmetry": "E1g", "kinetic_energy_and_motion": "Dy 79%, Ni 21%"}, {"frequency_cm-1": 102, "symmetry": "A1g", "kinetic_energy_and_motion": "Dy 100%"}, {"frequency_cm-1": 116, "symmetry": "E2g", "kinetic_energy_and_motion": "Ni 98%"}, {"frequency_cm-1": 143, "symmetry": "E1g", "kinetic_energy_and_motion": "Ni 93%"}, {"frequency_cm-1": 184, "symmetry": "E1g", "kinetic_energy_and_motion": "Ni 86%"}, {"frequency_cm-1": 189, "symmetry": "E2g", "kinetic_energy_and_motion": "Ni 96%"}, {"frequency_cm-1": 192, "symmetry": "A1g", "kinetic_energy_and_motion": "Ni 100%"}, {"frequency_cm-1": 265, "symmetry": "E1g", "kinetic_energy_and_motion": "Ni 100%"}, {"frequency_cm-1": 280, "symmetry": "A1g", "kinetic_energy_and_motion": "Ni 100%"}, {"frequency_cm-1": 539, "symmetry": "E2g", "kinetic_energy_and_motion": "B 94%; stretches Ni–B"}], "optical_modes_by_where_symmetry_allows_them": {"Raman": "3A1g + 4E1g + 3E2g", "infrared": "5A2u + 7E1u", "neither Raman nor infrared": "3B1g + 2B1u + B2g + 3B2u + 3E2u"}}, "ground_state": {"method": "r²SCAN", "program": "our DFT code", "energy_above_hull_meV_per_atom": 3, "magnetic_order_without_4f_moments": "antiferromagnetic", "kind_of_order_is_decided_in_this_method": false}, "notes_on_the_results": {"notes": ["In r²SCAN the crystal has no gap, so any laser would be in resonance.", "A separate calculation of its harmonic spectrum, by frozen waves, found no imaginary mode at its own wavevectors.", "The remaining notes are on the crystal's structure and ground state.", "The magnetic order is undecided, since the lowest states are too close to rank with confidence. DFT often gives a metal weak moments, outside its 4f shells, that the real one lacks, so this one's may not be real. In the real crystal, ordered 4f spins can induce such weak moments, and set their order."]}, "run_times": {"this_property": ["Our DFT code, r²SCAN finite-difference Γ-point phonons with their ground state (36 atoms, 300 k-points, spin-polarised): 5.1 h on 16 vCPUs (Intel Xeon)."]}}